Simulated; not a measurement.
{"formula": "Zr3N4", "space_group": "I-43d", "property": "relaxed structure and ground state", "method": {"name": "OFR2", "program": "VASP 6.6.1", "in_general": "The crystal is relaxed with density functional theory in VASP, a plane-wave PAW code, using OFR2, a meta-GGA functional that takes the density's Laplacian in place of the orbitals' kinetic energy, with spin. DFT starts from a learned potential's guess (PET-MAD or PET-OMat) where that lies near the starting structure, and from the starting structure too where the guess goes far. A few collinear magnetic orders are tried wherever a moment survives, and the relaxation keeps the starting symmetry unless such an order lowers it. All this is at 0 K, for perfectly ordered crystals, without zero-point energy, spin–orbit coupling, a Hubbard U or long-range dispersion forces. VASP gives the energies, forces and stresses, and our own optimiser moves the atoms and the cell, with the stress corrected for the finite cutoff. In our tests 14 of 17 magnets with up to four atoms gave a result, for 4 to 38 core-hours each, and most larger ones hadn't after three hours on 16 CPUs. Its stress missed its energy's slope by enough to move the volumes of elemental H, Mn and Fe by 4 to 5%, and its forces on Zr were noisy by up to 0.08 eV/Å. Two elements that it doesn't take here converged in it to energies that seem too low by over 0.1 eV per atom, and a compound could do the same.", "caveats": ["In our tests this functional took one or more elements, which it isn't run on, to energies that seem too low by over 0.1 eV per atom. A compound could do the same."]}, "values": {"volume_Å3_per_atom": 10.91, "density_g_per_cm3": 7.17, "formation_energy_eV_per_atom": -1.753, "band_gap_eV": 0.86, "least_direct_gap_eV": 0.86, "magnetic_order": "none"}, "structure": {"cell": {"a": 6.735}, "sites": [["Zr", "12a", 0.375, 0, 0.25], ["N", "16c", 0.069, 0.069, 0.069]], "relaxed_in": "OFR2", "starting_structure": "a measured one from the Crystallography Open Database", "before_relaxation": {"space_group": "I-43d", "cell": {"a": 6.74}, "sites": [["Zr", "12a", 0.375, 0, 0.25], ["N", "16c", 0.063, 0.063, 0.063]]}}, "measured": ["Measured at an unlisted temperature: a = 6.740 Å (Zerr et al., Nature Materials, 2003; COD 1533301). That crystal was made under high pressure. The relaxed volume is 0.2% smaller. In the measured cell, the relaxed fractional coordinates put every atom within 0.07 Å of its measured place."], "notes_on_the_results": {"notes": ["Relaxed Zr₃N₄: space group I-43d, 14 atoms in the primitive cell, 10.91 Å³ per atom, 7.17 g/cm³", "Neighbours: Zr has 8 N (4 at 2.23 and 4 at 2.44 Å) and 12 Zr (8 at 3.15 and 4 at 3.76 Å). N has 6 Zr (3 at 2.23 and 3 at 2.44 Å).", "Formation energy: −1.753 eV per atom, from hcp Zr (space group P6_3/mmc) and N₂ molecules.", "Magnetism: no moments survive from a start with parallel spins.", "Band gap (OFR2): 0.86 eV, direct, at Γ."]}, "run_times": {"this_calculation": ["VASP, OFR2 single point, 3 runs (14 atoms): from 28 min (5×5×5 k-mesh) to 51 min (6×6×6 k-mesh) on 4 vCPUs (AMD EPYC), summing to 1.9 h.", "The learned potential PET-OMat, finite-difference Hessian to precondition DFT's relaxation (14 atoms): 6 s on 4 vCPUs (Intel Xeon).", "VASP, OFR2 relaxation (14 atoms, 4×4×4 k-mesh, 4 steps): 41 min on 4 vCPUs (AMD EPYC).", "VASP, OFR2 single point with band energies (14 atoms, 5×5×5 k-mesh, bands at 49 k-points): 38 min on 4 vCPUs (AMD EPYC).", "Together these used 13 vCPU-hours."]}}